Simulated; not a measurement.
{"formula": "C6H4ClIO", "space_group": "P2_1/c", "property": "orbital make-up of the electronic states", "method": {"name": "r²SCAN+rVV10, with Löwdin's projections of the states", "program": "our DFT code", "known_error": "In our tests on 61 crystals, our DFT code and VASP agreed within 0.05 eV on a centre and 1 point on a share nine times in ten, but another choice of orbitals often changes a share by 10 to 60% of itself, and typically moves a centre by 0.1 eV, or by 0.3 for an early metal's d and 0.7 for a metal's p."}, "notes": ["Our DFT code projects the states on free atoms' orbitals, made orthogonal by Löwdin's method, and our own script averages over energy, so counts and shares are approximate.", "A shell's centre is the mean energy of the middle 80% of its filled states, over all its element's atoms, and its marks are the means around their 10% and 90% points. Its count includes its share of the bonds, so a formally empty shell has one too.", "Energies are from the valence-band top, and states are counted down to −12 eV. A shell may have gaps between its marks, so its centre is a mean and needn't be a level. Weight in a distant band can pull a mark far out, and the centre too.", "The shares of the highest filled and the lowest empty state are means over any states that are degenerate with them. Those within 0.3 eV can differ, since a flatter band nearby can outweigh that state.", "The rest of the states lies in shells that aren't named, such as most elements' outer s, or in no orbital, as between the atoms.", "These states are calculated without spin–orbit coupling, which would split I 5p.", "The remaining notes are on the crystal's structure and ground state.", "In a crystal of molecules, the gap in r²SCAN+rVV10 was typically 35 to 45% narrower than by G₀W₀ in our tests."], "caution": "Some of these results are doubtful; see the notes after them.", "values": {"filled_shells": {"C 2p": {"electrons_per_atom": 2.7, "centre_eV": -5.04, "lower_mark_eV": -9.5, "upper_mark_eV": -1.0}, "H 1s": {"electrons_per_atom": 0.6, "centre_eV": -6.51, "lower_mark_eV": -10.4, "upper_mark_eV": -3.8}, "O 2p": {"electrons_per_atom": 4.6, "centre_eV": -5.66, "lower_mark_eV": -9.9, "upper_mark_eV": -2.1}, "I 5p": {"electrons_per_atom": 4.9, "centre_eV": -1.69, "lower_mark_eV": -4.6, "upper_mark_eV": -0.5}, "Cl 3p": {"electrons_per_atom": 5.0, "centre_eV": -3.31, "lower_mark_eV": -6.7, "upper_mark_eV": -1.3}}, "shares_within_0.3_eV_of_the_valence_band_top_percent": {"C 2p": 47, "I 5p": 30, "Cl 3p": 15, "O 2p": 7, "the rest": 1}, "shares_within_0.3_eV_of_the_conduction_band_bottom_percent": {"C 2p": 69, "I 5p": 12, "H 1s": 2, "Cl 3p": 2, "the rest": 15}, "shares_of_the_highest_filled_state_percent": {"C 2p": 48, "I 5p": 27, "Cl 3p": 16, "O 2p": 8, "the rest": 1}, "shares_of_the_lowest_empty_state_percent": {"C 2p": 89, "I 5p": 1, "the rest": 10}}, "structure": {"cell": {"a": 11.104, "b": 4.177, "c": 15.794, "beta": 107.08}, "sites": [["C", "4e", 0.1416, 0.1134, 0.1397], ["C", "4e", 0.1628, 0.5096, 0.7246], ["C", "4e", 0.2298, 0.0605, 0.0942], ["C", "4e", 0.2704, 0.6862, 0.7648], ["C", "4e", 0.339, 0.6134, 0.6344], ["C", "4e", 0.3578, 0.737, 0.7191], ["H", "4e", 0.0207, 0.2183, 0.2469], ["H", "4e", 0.0566, 0.2482, 0.1089], ["H", "4e", 0.286, 0.7199, 0.3311], ["H", "4e", 0.4422, 0.6264, 0.2495], ["O", "4e", 0.0764, 0.0336, 0.2707], ["I", "4e", 0.1889, 0.2403, 0.9653], ["Cl", "4e", 0.454, 0.6785, 0.5825]], "relaxed_in": "r²SCAN+rVV10", "starting_structure": "a measured one from the Crystallography Open Database"}, "ground_state": {"method": "r²SCAN+rVV10", "program": "our DFT code", "energy_above_hull_meV_per_atom": 264, "magnetic_order": "none"}, "notes_on_the_results": {"notes": ["What a shell has below the lowest energy that is counted, as in the 2s bands of N, O and F, is left out, so its count can be short. That limit may run through a band here, so the marks and centres of H 1s may depend on it.", "The remaining notes are on the crystal's structure and ground state.", "Its volume ends 5% smaller than in the measured structure from which it began. The calculation leaves out thermal and zero-point expansion."]}, "run_times": {"this_property": ["Our DFT code, r²SCAN+rVV10 single point with density of states (52 atoms, 54 k-points, 312-point k-mesh for the density of states): 1.8 min on 16 vCPUs (Intel Xeon)."]}}